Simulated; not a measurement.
{"material": "amorphous Si₆₄H₂₅C₁₁ at 2.160 g/cm³", "nominal_atomic_percent": {"C": 11.0, "H": 25.0, "Si": 64.0}, "how_its_cells_were_made": "Learned potentials (NEPs) cooled 6 melts of about 120 atoms (starting temperature 2600 to 3300 K) at 5.7 to 27 K/ps, at the stated density. Of several coolings of each, the amorphous one of lowest energy was annealed by the learned potential PET-MAD. The amorphous ones were 5 from NEP89 and 1 from the NEP fitted to PBEsol. VASP, in r²SCAN+rVV10 without spin, then relaxed each glass's atoms at 0 K. Springs hindered gas molecules from forming while it was hot, and where there is Si they also hinder any O from bonding to C or H. The density is an input. So fast a quench leaves far more dangling bonds than a real film has, and the composition may really crystallise or unmix.", "caution": "Some of these results are doubtful; see the notes after them.", "remarks": ["Some of these results are doubtful; see the notes after them."], "cells": 6, "density": {"method": "It's an input.", "g_per_cm3": 2.16}, "pressure": {"method": "The static pressure at that density, in r²SCAN+rVV10 by our DFT code.", "known_error": "It was within 1.5 GPa of VASP's in 19 films. It depends on the quench, and isn't a prediction of a deposited film's stress.", "gpa": 1.2}, "thermal_conductivity": {"method": "Calculated by the harmonic theory of Allen and Feldman, in r²SCAN+rVV10 without spin, by our plane-wave PAW DFT code. That relaxed each cell's atoms again at its volume, to 0.003 eV/Å, and found its force constants by perturbation theory, at 500 eV and the k-point (¼, ¼, ¼). They were interpolated to 4×4×4 wavevectors, with the long-ranged forces of the Born charges. Those forces are left out in cells 2 and 4, where the filled and empty levels at that k-point, which may be a defect's, lie within 0.5 eV, and the levels there are smeared by 0.05 eV. A mode's diffusivity sums its couplings to the others by the heat flux, and we gave that sum's delta function a Gaussian's standard deviation of 1.1 to 1.2 meV, which is four spacings of the lower half of the modes. The modes have Bose–Einstein statistics, and the structure is frozen at every temperature. Anharmonicity, the long free paths of sound waves, any electrons' heat and a film's interfaces are left out.", "known_error": "It failed its check, and can read far too low. For 17 films of silicon nitride, silicon and carbon at room temperature, it gave a median 0.7 of the measured value, and 0.4 to 1.0 for eight in ten. It told them apart no better than one constant does. Hydrogenated silicon came out at a third of the measured value, and a bulk diamond-like carbon at under a tenth. Three carbon films read 0.8 to 1.5 at room temperature, and 0.4 to 0.9 at 100 K.", "numerical_tests": "In tests on ten networks' cells, more k-points moved the value at 300 K by 1% or less, and the Born charges' forces by up to 3%. Twice the atoms raised silicon's by 11%. VASP's force constants, with our own sum, agreed within about 1% in one cell.", "cautions": ["Some of these results are doubtful; see the notes after them."], "at_300_k_w_per_m_k": 0.62, "its_standard_error_over_the_cells": 0.01, "by_cell_at_300_k_w_per_m_k": {"1": 0.635, "2": 0.613, "3": 0.559, "4": 0.635, "5": 0.61, "6": 0.667}, "thermal_diffusivity_at_300_k_mm2_per_s": 0.353, "by_temperature_w_per_m_k": {"100 K": 0.37, "150 K": 0.486, "200 K": 0.553, "250 K": 0.594, "300 K": 0.62, "400 K": 0.649, "500 K": 0.664, "600 K": 0.673}, "notes_on_the_results": {"cautions": ["In cells 1, 2, 3, 4 and 6, halving or doubling the Gaussian changes the value at 100 K by 11 to 15%."]}}, "minimum_thermal_conductivity": {"method": "Cahill and Pohl's formula, for comparison, with the speeds of sound from Voigt's averages of VASP's r²SCAN+rVV10 elastic constants. For those a learned potential proposed how the ions follow a strain.", "known_error": "For 17 films, the value at 300 K was a median 0.75 of the measured one, and 0.55 to 1.5 for eight in ten. It told them apart no better than one constant does.", "longitudinal_and_transverse_speeds_km_per_s": [7.4, 4.27], "at_300_k_w_per_m_k": 1.2, "at_high_temperature_w_per_m_k": 1.5}, "thermodynamics": {"method": "Our harmonic sums over the same r²SCAN+rVV10 modes of our DFT code, at constant volume.", "known_error": "They weren't checked against measurements. They leave out anharmonicity, expansion, the glass transition and the configurational entropy.", "heat_capacity_j_per_g_k": {"100 K": 0.308, "150 K": 0.485, "200 K": 0.626, "250 K": 0.733, "300 K": 0.813, "400 K": 0.924, "500 K": 0.995, "600 K": 1.04}, "vibrational_entropy_at_300_k_j_per_k_and_mole_of_atoms": 15.4, "zero_point_energy_mev_per_atom": 118.0}, "vibrations": {"method": "Our sums over the same harmonic r²SCAN+rVV10 modes and Allen–Feldman diffusivities of our DFT code, with the cells pooled. A participation ratio is 1 where all atoms share a mode's energy equally.", "known_error": "They weren't checked against measurements. In four cells of various glasses, VASP's wavenumbers agreed within about 5 cm⁻¹ (root mean square). So small a cell describes the lowest band poorly, and overstates a localised mode's participation ratio.", "columns": ["per cent of the modes", "their mean diffusivity in mm²/s", "per cent of the conductivity at 300 K", "their mean participation ratio at Γ", "per cent of the infrared intensity at Γ, by the Born charges of cells 1, 3, 5 and 6"], "by_wavenumber_per_cm": {"0 to 200": [23.0, 0.619, 61.3, 0.4, 2.8], "200 to 400": [23.3, 0.347, 30.5, 0.35, 5.7], "400 to 600": [25.1, 0.101, 7.7, 0.22, 10.5], "600 to 800": [9.7, 0.027, 0.5, 0.07, 42.3], "800 to 1000": [3.7, 0.012, 0.1, 0.05, 17.6], "1000 to 1200": [1.9, 0.001, 0.0, 0.03, 1.2], "1200 to 1400": [2.5, 0.005, 0.0, 0.04, 3.2], "1400 to 1600": [2.5, 0.007, 0.0, 0.04, 1.0], "1800 to 2000": [0.1, 0.0, 0.0, 0.01, 1.6], "2000 to 2200": [2.6, 0.003, 0.0, 0.01, 10.5], "2200 to 2400": [0.6, 0.001, 0.0, 0.01, 1.5], "2800 to 3000": [1.2, 0.001, 0.0, 0.02, 0.6], "3000 to 3200": [3.7, 0.002, 0.0, 0.02, 1.4]}}, "dielectric_response": {"method": "Perturbation theory in r²SCAN+rVV10 by our DFT code, on a shifted 2×2×2 mesh, with the ions' part from the harmonic modes at Γ. One soft mode can dominate that part in a cell, so these are medians over cells 1, 3, 5 and 6.", "known_error": "These weren't checked against measurements, and defect levels in a quenched cell's gap can inflate them. In 16 cells the electronic constant was a median 7% above that of a method in VASP, and the static one 11%.", "electronic_dielectric_constant": 13.1, "static_dielectric_constant": 14.4, "mean_born_charges_e": {"C": -1.16, "H": -0.18, "Si": 0.27}}, "notes_on_the_results": {"caution": ["Some or all of this glass's cells have partly unmixed, into domains about as wide as a cell. So the values can depend on the cell's size, and needn't be a uniform glass's."], "remarks": ["The cells together hold free molecules, which a real film might lose: 1 CH4."]}, "run_times": ["r²SCAN+rVV10 relaxation, perturbation theory with a field and Allen–Feldman sums in our DFT code, 4 runs (119 to 120 atoms): 1,590 to 1,762 s each on 16 vCPUs (AMD EPYC).", "r²SCAN+rVV10 relaxation, perturbation theory and Allen–Feldman sums in our DFT code, 2 runs (119 to 122 atoms): 1,446 to 1,528 s each on 16 vCPUs (AMD EPYC)."]}